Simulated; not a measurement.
{"formula": "AgB2AsO6", "space_group": "C2/c", "property": "orbital make-up of the electronic states", "method": {"name": "r²SCAN+rVV10, with Löwdin's projections of the states", "program": "our DFT code", "known_error": "In our tests on 61 crystals, our DFT code and VASP agreed within 0.05 eV on a centre and 1 point on a share nine times in ten, but another choice of orbitals often changes a share by 10 to 60% of itself, and typically moves a centre by 0.1 eV, or by 0.3 for an early metal's d and 0.7 for a metal's p."}, "notes": ["Our DFT code projects the states on free atoms' orbitals, made orthogonal by Löwdin's method, and our own script averages over energy, so counts and shares are approximate.", "A shell's centre is the mean energy of the middle 80% of its filled states, over all its element's atoms, and its marks are the means around their 10% and 90% points. Its count includes its share of the bonds, so a formally empty shell has one too.", "What a shell has below the lowest energy that is counted, as in the 2s bands of N, O and F, is left out, so its count can be short.", "Energies are from the valence-band top, and states are counted down to −12 eV, or −17 for As 4s. A shell may have gaps between its marks, so its centre is a mean and needn't be a level. Weight in a distant band can pull a mark far out, and the centre too.", "The shares of the highest filled and the lowest empty state are means over any states that are degenerate with them. Those within 0.3 eV can differ, since a flatter band nearby can outweigh that state.", "The remaining notes are on the crystal's structure and ground state.", "r²SCAN+rVV10 puts Cu's and Ag's filled d levels too high, so such a compound's gap is typically 0.8 to 1.5 eV too narrow, and can close."], "caution": "Some of these results are doubtful; see the notes after them.", "structure": {"cell": {"a": 10.097, "b": 10.726, "c": 4.6, "beta": 110.75}, "sites": [["Ag", "4e", 0, 0.0687, 0.25], ["B", "8f", 0.1917, 0.4544, 0.07], ["As", "4e", 0, 0.7279, 0.25], ["O", "8f", 0.0833, 0.3743, 0.0543], ["O", "8f", 0.118, 0.1905, 0.6572], ["O", "8f", 0.2398, 0.4686, 0.824]], "relaxed_in": "r²SCAN+rVV10", "starting_structure": "a calculated one from the Alexandria database"}, "values": {"filled_shells": {"Ag 4d": {"electrons_per_atom": 9.9, "centre_eV": -1.96, "lower_mark_eV": -3.7, "upper_mark_eV": -0.6}, "B 2p": {"electrons_per_atom": 1.1, "centre_eV": -6.86, "lower_mark_eV": -9.6, "upper_mark_eV": -4.0}, "As 4s": {"electrons_per_atom": 0.6, "centre_eV": -9.86, "lower_mark_eV": -11.0, "upper_mark_eV": -5.8}, "As 4p": {"electrons_per_atom": 1.3, "centre_eV": -6.0, "lower_mark_eV": -9.1, "upper_mark_eV": -2.7}, "O 2p": {"electrons_per_atom": 4.9, "centre_eV": -4.19, "lower_mark_eV": -9.0, "upper_mark_eV": -1.5}}, "shares_within_0.3_eV_of_the_valence_band_top_percent": {"Ag 4d": 59, "O 2p": 36, "As 4p": 1, "the rest": 3}, "shares_within_0.3_eV_of_the_conduction_band_bottom_percent": {"O 2p": 17, "As 4s": 4, "Ag 4d": 3, "B 2p": 1, "the rest": 74}, "shares_of_the_highest_filled_state_percent": {"Ag 4d": 58, "O 2p": 38, "As 4p": 1, "the rest": 2}, "shares_of_the_lowest_empty_state_percent": {"O 2p": 15, "As 4s": 5, "Ag 4d": 3, "the rest": 76}}, "ground_state": {"method": "r²SCAN+rVV10", "program": "our DFT code", "energy_above_hull_meV_per_atom": 105, "magnetic_order": "none"}, "notes_on_the_results": {"notes": ["The rest of the states lies in shells that aren't named, such as most elements' outer s, or in no orbital, as between the atoms. At the conduction-band bottom it is so large that the named shells are a poor description. Most metals' empty p shells aren't projected on, so their neighbours' counts and shares take in part of that weight."]}, "run_times": {"this_property": ["Our DFT code, r²SCAN+rVV10 single point with density of states (20 atoms, 96 k-points, 832-point k-mesh for the density of states): 31 s on 16 vCPUs (AMD EPYC)."]}}